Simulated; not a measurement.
{"material": "amorphous Ta₉₃Lu₇ oxide", "nominal_atomic_percent": {"Lu": 2.04, "O": 70.85, "Ta": 27.11}, "how_its_cells_were_made": "The learned potential PET-MAD-S 1.6 cooled 6 melts of about 103 atoms (starting temperature 4100 to 4500 K) at 90 to 99 K/ps, with its pressure corrected to DFT's, to 45% of their starting temperature, and then to 300 K in a few ps. VASP, in r²SCAN+rVV10 without spin, then relaxed each glass's atoms and volume at 0 K. Springs kept the hot anions from pairing. So fast a quench leaves more disorder than a real glass has, and the composition may really crystallise or unmix.", "cell": "Number 5 of 6. One cell's values scatter about the glass's.", "atoms_in_the_cell": {"Lu": 2, "O": 73, "Ta": 28}, "structure": {"method": "A learned potential's quench, last relaxed in r²SCAN+rVV10 by our DFT code.", "cubic_cell_side_angstrom": 11.181, "positions_angstrom": {"Lu": [[6.43, 6.01, 10.96], [6.0, 9.53, 0.33]], "O": [[7.57, 6.09, 6.08], [4.94, 9.05, 2.24], [7.05, 2.61, 2.82], [8.84, 2.84, 7.5], [1.79, 0.6, 5.87], [10.47, 5.04, 5.99], [0.78, 7.85, 4.84], [9.58, 7.7, 4.62], [1.63, 6.65, 7.05], [10.19, 7.62, 7.2], [9.55, 2.76, 5.09], [2.6, 5.65, 4.81], [2.38, 3.33, 2.9], [9.18, 6.74, 2.41], [0.27, 9.79, 7.2], [9.64, 0.47, 9.22], [7.24, 0.38, 4.9], [3.23, 8.24, 3.74], [6.59, 8.4, 7.16], [6.58, 0.01, 1.71], [8.66, 6.72, 10.57], [7.99, 1.86, 0.36], [3.05, 11.11, 3.62], [10.67, 5.14, 0.44], [8.77, 9.88, 6.3], [8.5, 4.85, 4.24], [9.9, 9.04, 2.31], [0.05, 5.5, 3.52], [7.07, 3.12, 5.59], [2.2, 9.46, 9.06], [2.18, 2.33, 0.47], [10.07, 3.03, 9.94], [6.44, 6.01, 8.84], [1.48, 11.01, 1.4], [3.72, 0.13, 7.48], [10.83, 8.01, 0.05], [8.31, 9.6, 0.04], [5.09, 9.91, 5.09], [10.96, 10.44, 4.55], [4.59, 7.28, 5.54], [3.3, 3.21, 6.91], [2.93, 8.75, 0.46], [0.85, 1.25, 3.16], [4.82, 4.59, 0.03], [10.06, 0.14, 0.93], [5.26, 4.91, 6.57], [7.8, 4.35, 10.87], [2.64, 4.04, 9.7], [9.58, 0.95, 3.51], [2.7, 9.36, 6.22], [2.37, 6.75, 10.19], [6.89, 11.17, 9.97], [1.24, 6.75, 1.83], [5.72, 2.33, 8.0], [4.57, 10.13, 9.8], [3.58, 1.75, 9.36], [1.05, 9.11, 2.66], [9.17, 5.18, 8.13], [4.16, 7.41, 8.08], [6.18, 6.51, 3.38], [4.6, 1.64, 5.23], [0.91, 3.02, 5.19], [7.07, 8.52, 4.54], [5.49, 1.88, 10.66], [1.15, 1.13, 8.59], [4.44, 2.41, 1.67], [0.02, 5.91, 9.39], [5.15, 7.74, 10.59], [6.26, 11.04, 7.47], [10.51, 0.98, 6.66], [0.49, 3.49, 7.88], [3.82, 0.03, 1.33], [7.05, 7.72, 1.17]], "Ta": [[5.24, 0.53, 9.02], [2.23, 2.85, 8.35], [6.87, 9.94, 6.11], [3.9, 3.04, 10.94], [5.24, 3.05, 6.44], [0.73, 6.54, 0.01], [11.04, 6.06, 7.53], [1.82, 10.68, 7.73], [8.88, 7.95, 0.81], [2.93, 9.59, 2.06], [3.52, 8.16, 9.74], [8.71, 4.38, 6.25], [1.46, 4.41, 4.08], [8.02, 1.88, 4.25], [10.36, 9.08, 5.84], [11.12, 7.45, 3.12], [5.26, 8.13, 3.88], [2.58, 1.44, 2.04], [11.09, 1.4, 4.95], [8.67, 0.29, 10.79], [11.01, 10.74, 2.44], [5.81, 6.65, 7.3], [10.31, 2.05, 8.3], [2.63, 7.53, 5.63], [3.61, 0.04, 5.39], [9.4, 4.81, 10.16], [6.31, 1.72, 1.3], [7.99, 6.6, 4.09]]}}, "density": {"method": "The volume that VASP's r²SCAN+rVV10 gave after the learned potential's quench.", "known_error": "It was 4% from the measured density (root mean square) in 45 oxide glasses and dense films.", "g_per_cm3": 7.82}, "thermal_conductivity": {"method": "Calculated by the harmonic theory of Allen and Feldman, in r²SCAN+rVV10 without spin, by our plane-wave PAW DFT code. That relaxed the cell's atoms again at its volume, to 0.003 eV/Å, and found its force constants by perturbation theory, at 500 eV and Γ. They were interpolated to 4×4×4 wavevectors, with the long-ranged forces of the Born charges. A mode's diffusivity sums its couplings to the others by the heat flux, and we gave that sum's delta function a Gaussian's standard deviation of 1.1 meV, which is four spacings of the lower half of the modes. The modes have Bose–Einstein statistics, and the structure is frozen at every temperature. Anharmonicity, the long free paths of sound waves, any electrons' heat and a film's interfaces are left out.", "known_error": "It usually reads low, and it failed its check on films. For about 55 bulk oxide glasses at room temperature, it gave a median 0.8 of the measured value, and 0.65 to 1.1 for eight in ten. About a quarter of those were measured as diffusivities, which we multiplied by our own heat capacities. For 19 oxide and nitride films the median was 0.8 too, but that range was 0.5 to 1.6, and it predicted the changes between one laboratory's films no better than assuming none. In–Zn and In–Ga–Zn oxides read 0.45 to 0.75, and no oxide of Hf or Zr could be checked. Other temperatures are nearly unchecked, and the cold values can be much lower still, as Si₃N₄'s was at 100 K.", "at_300_k_w_per_m_k": 0.662, "along_x_y_and_z_at_300_k_w_per_m_k": [0.69, 0.657, 0.64], "by_temperature_w_per_m_k": {"100 K": 0.322, "150 K": 0.444, "200 K": 0.538, "250 K": 0.609, "300 K": 0.662, "400 K": 0.733, "500 K": 0.774, "600 K": 0.799}}, "dielectric_response": {"method": "Perturbation theory in r²SCAN+rVV10 by our DFT code, on a shifted 2×2×2 mesh, with the ions' part from the harmonic modes at Γ. One soft mode can dominate that part in a cell.", "known_error": "These weren't themselves checked against measurements. In 356 oxide cells both constants were a median 2% above those of a method in VASP, whose static constant erred by about 25% against measured oxides. That one was 1.6 to 1.8 times too high for five of nine films with much La or Zr, and only 0.4 to 0.6 of the four highest measured constants, those of Nb₂O₅, SrTa₂O₆, LaLuO₃ and a bismuth borate.", "electronic_dielectric_constant": 4.34, "static_dielectric_constant": 18.5, "mean_born_charges_e": {"Lu": 4.05, "O": -2.46, "Ta": 6.13}}, "run_times": ["r²SCAN+rVV10 relaxation, perturbation theory with a field and Allen–Feldman sums in our DFT code (103 atoms): 604 s on 16 vCPUs (AMD EPYC)."]}